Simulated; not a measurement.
{"formula": "KBH4", "space_group": "R-3m", "property": "electric field gradients and quadrupole couplings", "method": {"name": "r²SCAN", "program": "dft", "known_error": "In our tests on 74 crystals, 83 quadrupole couplings of various elements lay typically 10% from the measured ones, and within 25% four times in five, though small ones can be far off."}, "notes": ["The gradients are for atoms at rest. Vzz is the tensor's principal value of largest size. A coupling is the size of eQVzz/h, for the isotope's tabulated quadrupole moment Q (Stone, IAEA, INDC(NDS)-0833, 2021). A site's number counts its element's sites in the structure's order.", "Our tests had no ²H.", "The remaining notes are on the crystal's structure and ground state.", "The gap in r²SCAN is typically 20 to 30% too narrow, by our tests."], "structure": {"cell": {"a": 4.725, "c": 22.256}, "sites": [["K", "3a", 0, 0, 0], ["K", "3b", 0, 0, 0.5], ["B", "6c", 0, 0, 0.2487], ["H", "6c", 0, 0, 0.1937], ["H", "18h", 0.1407, 0.8593, 0.2672]], "relaxed_in": "r²SCAN", "starting_structure": "a calculated one from the Alexandria database"}, "values": {"sites": {"K1": {"Vzz_1e21_V_per_m2": 0.62, "asymmetry": 0.0, "isotope": "39K", "quadrupole_coupling_size_MHz": 0.908, "highest_NQR_line_MHz": 0.454}, "K2": {"Vzz_1e21_V_per_m2": -0.21, "asymmetry": 0.0, "isotope": "39K", "quadrupole_coupling_size_MHz": 0.302, "highest_NQR_line_MHz": 0.151}, "B": {"Vzz_1e21_V_per_m2": 0.021, "asymmetry": 0.0, "Vzz_axis": "along c (towards a neighbouring H)", "isotope": "11B", "quadrupole_coupling_size_MHz": 0.021, "highest_NQR_line_MHz": 0.01}, "H1": {"Vzz_1e21_V_per_m2": 1.78, "asymmetry": 0.0, "isotope": "2H", "quadrupole_coupling_size_MHz": 0.123, "highest_NQR_line_MHz": 0.093}, "H2": {"Vzz_1e21_V_per_m2": 1.79, "asymmetry": 0.0, "isotope": "2H", "quadrupole_coupling_size_MHz": 0.124, "highest_NQR_line_MHz": 0.093}}}, "ground_state": {"method": "r²SCAN", "program": "dft", "energy_above_hull_meV_per_atom": 0, "magnetic_order": "none"}, "notes_on_the_results": {"notes": ["By Löwdin's projections, B's p orbital along the axis of Vzz holds 0.96 electrons, and the two across it 0.96 each on average. These counts move charge from anions to cations, so they compare only between sites with like neighbours, and to about 0.03 electron. In our tests an imbalance of under 0.2 electron followed the gradient poorly."]}, "run_times": {"this_property": ["r²SCAN single point with electric field gradients (12 atoms, 256 k-points): 7 s on 4 vCPUs (Intel Xeon).", "r²SCAN single point (12 atoms, 256 k-points): 8 s on 4 vCPUs (Intel Xeon).", "Together these used 60 vCPU-seconds."]}}